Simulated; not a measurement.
{"formula": "Ga2SeS2", "space_group": "Imm2", "property": "band gap", "method": {"name": "HSE06, without phonons or spin–orbit coupling, but for the values that name the coupling", "program": "dft", "known_error": "In our tests on 150 semiconductors to which it gave 1 to 4 eV, HSE06 missed the measured gap by 0.3 eV on average, and was up to about 1 eV too narrow in ionic ones."}, "notes": ["Coordinates of k are in the reciprocal axes of the conventional cell."], "values": {"band_gap_eV": 1.66, "gap_type": "indirect", "valence_top_at": "zone-boundary point k = (0, 1, 0)", "conduction_bottom_at": "Γ", "least_direct_gap_eV": 1.81, "least_direct_gap_at": "Γ", "band_gap_with_spin_orbit_eV": 1.66}, "structure": {"cell": {"a": 3.703, "b": 11.458, "c": 5.411}, "sites": [["Ga", "4d", 0, 0.1619, 0], ["Se", "2a", 0, 0, 0.2591], ["S", "4d", 0, 0.3308, 0.2391]], "relaxed_in": "r²SCAN", "starting_structure": "a calculated one, made by putting other elements into a structure from the Materials Project or the Crystallography Open Database and relaxing it with the learned potential PET-OMat"}, "ground_state": {"method": "r²SCAN", "program": "dft", "energy_above_hull_meV_per_atom": 15, "band_gap_eV": 1.12, "magnetic_order": "none"}, "notes_on_the_results": {"notes": ["Spin–orbit coupling doesn't change the gap in r²SCAN on this structure, and so is taken not to change HSE06's.", "The remaining notes are on the crystal's structure and ground state.", "The crystal lies 15 meV per atom above another structure of this formula, one built by analogy with a form of Ga₂TeS₂, in space group I4_1md."]}, "run_times": {"this_property": ["HSE06 single point with band energies (5 atoms, 135 k-points, bands at 4 k-points): 21 s on 16 vCPUs (Intel Xeon).", "r²SCAN+SOC single point with band energies (5 atoms, 72 k-points, with a search for the band edges over many further k-points): 12 s on 16 vCPUs (AMD EPYC).", "Together these used 8.8 vCPU-minutes.", "Of these, the runs added for a study of the band edges with spin–orbit coupling (methods run: r²SCAN+SOC) used 3.2 vCPU-minutes.", "A calculation may also rest on runs that weren't added for it."]}}